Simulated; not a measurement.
{"formula": "Si2ON2", "space_group": "Cmc2_1", "property": "relaxed structure and ground state", "method": {"name": "optB88-vdW", "program": "VASP 6.6.1", "in_general": "The crystal is relaxed with density functional theory in VASP, a plane-wave PAW code, using optB88-vdW, a nonlocal van der Waals functional, with spin. DFT starts from a learned potential's guess (PET-MAD or PET-OMat) where that lies near the starting structure, and from the starting structure too where the guess goes far. A few collinear magnetic orders are tried wherever a moment survives, and the relaxation keeps the starting symmetry unless such an order lowers it. All this is at 0 K, for perfectly ordered crystals, without zero-point energy, spin–orbit coupling or a Hubbard U. VASP gives the energies, forces and stresses, and our own optimiser moves the atoms and the cell, with the stress corrected for the finite cutoff."}, "values": {"volume_Å3_per_atom": 12.0, "density_g_per_cm3": 2.77, "formation_energy_eV_per_atom": -1.744, "band_gap_eV": 4.99, "least_direct_gap_eV": 4.99, "magnetic_order": "none"}, "structure": {"cell": {"a": 8.929, "b": 5.508, "c": 4.878}, "sites": [["Si", "8b", 0.176, 0.1526, 0], ["O", "4a", 0, 0.2209, 0.0572], ["N", "8b", 0.2154, 0.1247, 0.654]], "relaxed_in": "optB88-vdW", "starting_structure": "a measured one from the Crystallography Open Database", "before_relaxation": {"space_group": "Cmc2_1", "cell": {"a": 8.872, "b": 5.492, "c": 4.849}, "sites": [["Si", "8b", 0.1768, 0.1511, 0], ["O", "4a", 0, 0.2127, 0.0515], ["N", "8b", 0.219, 0.1229, 0.6548]]}}, "measured": ["Measured at an unlisted temperature: a = 8.872 Å, b = 5.492 Å and c = 4.849 Å (Sjöberg et al., Acta Crystallographica C, 1991; COD 2000185). The relaxed volume is 1.5% larger. In the measured cell, the relaxed fractional coordinates put every atom within 0.06 Å of its measured place."], "notes_on_the_results": {"notes": ["Relaxed Si₂ON₂: space group Cmc2_1, 10 atoms in the primitive cell, 12.00 Å³ per atom, 2.77 g/cm³", "Neighbours: Si has 1 O at 1.64 Å and 3 N (2 at 1.73 and 1 at 1.74 Å) [SiON₃ tetrahedron]. O has 2 Si at 1.64 Å (147° apart). N has 3 Si (2 at 1.73 and 1 at 1.74 Å). The shortest Si–Si distance is 2.96 Å.", "Formation energy: −1.744 eV per atom, from Si (space group Fd-3m), O₂ molecules and N₂ molecules.", "Magnetism: no moments survive from a start with parallel spins.", "Band gap (optB88-vdW): 4.99 eV, direct, at Γ."]}, "run_times": {"this_calculation": ["VASP, optB88-vdW single point, 2 runs (10 atoms): 34 s (48 k-points, spin-polarised, light settings) and 49 s (180 k-points) on 16 vCPUs (AMD EPYC).", "The learned potential PET-OMat, finite-difference Hessian to precondition DFT's relaxation (10 atoms): 14 s on 4 vCPUs (AMD EPYC).", "VASP, optB88-vdW relaxation (10 atoms, 48 k-points, 4 steps): 1.7 min on 16 vCPUs (AMD EPYC).", "VASP, optB88-vdW single point with band energies (10 atoms, 72 k-points, bands at 104 k-points): 61 s on 16 vCPUs (AMD EPYC).", "Together these used 66 vCPU-minutes."]}}